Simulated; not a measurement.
{"formula": "Sn3N4", "space_group": "Fd-3m", "property": "relaxed structure and ground state", "method": {"name": "SCAN", "program": "VASP 6.6.1", "in_general": "The crystal is relaxed with density functional theory in VASP, a plane-wave PAW code, using SCAN, a meta-GGA functional, with spin. DFT starts from a learned potential's guess (PET-MAD or PET-OMat) where that lies near the starting structure, and from the starting structure too where the guess goes far. A few collinear magnetic orders are tried wherever a moment survives, and the relaxation keeps the starting symmetry unless such an order lowers it. All this is at 0 K, for perfectly ordered crystals, without zero-point energy, spin–orbit coupling, a Hubbard U or long-range dispersion forces. VASP gives the energies, forces and stresses, and our own optimiser moves the atoms and the cell, with the stress corrected for the finite cutoff."}, "structure": {"origin_choice": 2, "cell": {"a": 9.037}, "sites": [["Sn", "8a", 0.125, 0.125, 0.125], ["Sn", "16d", 0.5, 0.5, 0.5], ["N", "32e", 0.259, 0.259, 0.259]], "relaxed_in": "SCAN", "starting_structure": "a calculated one from the Materials Project", "before_relaxation": {"space_group": "Fd-3m", "origin_choice": 2, "cell": {"a": 9.048}, "sites": [["Sn", "8a", 0.125, 0.125, 0.125], ["Sn", "16d", 0.5, 0.5, 0.5], ["N", "32e", 0.259, 0.259, 0.259]]}}, "values": {"volume_Å3_per_atom": 13.18, "density_g_per_cm3": 7.42, "formation_energy_eV_per_atom": 0.147, "band_gap_eV": 0.81, "least_direct_gap_eV": 0.81, "magnetic_order": "none"}, "notes_on_the_results": {"notes": ["Relaxed Sn₃N₄: space group Fd-3m, 14 atoms in the primitive cell, 13.18 Å³ per atom, 7.42 g/cm³", "Neighbours: Sn1 has 4 N at 2.10 Å [SnN₄ tetrahedron]. Sn2 has 6 N at 2.18 Å [SnN₆ octahedron, angles 86 to 94°]. N has 4 Sn (1 at 2.10 and 3 at 2.18 Å). The shortest Sn–Sn distance is 3.20 Å.", "Formation energy: 0.147 eV per atom, from grey Sn (space group Fd-3m) and N₂ molecules.", "Magnetism: no moments survive from a start with parallel spins.", "Band gap (SCAN): 0.81 eV, direct, at Γ."]}, "run_times": {"this_calculation": ["VASP, SCAN single point, 2 runs (14 atoms): 4.0 min (3×3×3 k-mesh, spin-polarised, light settings) and 5.0 min (5×5×5 k-mesh) on 4 vCPUs (AMD EPYC).", "The learned potential PET-OMat, finite-difference Hessian to precondition DFT's relaxation (14 atoms): 13 s on 4 vCPUs (AMD EPYC).", "VASP, SCAN relaxation (14 atoms, 4×4×4 k-mesh, 3 steps): 7.6 min on 16 vCPUs (AMD EPYC).", "VASP, SCAN single point with band energies (14 atoms, 5×5×5 k-mesh, bands at 49 k-points): 4.1 min on 16 vCPUs (Intel Xeon).", "Together these used 3.7 vCPU-hours."]}}